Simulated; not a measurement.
{"formula": "C7H3NF2", "space_group": "P-1", "property": "spin–orbit splittings at the band edges", "method": {"name": "r²SCAN with spin–orbit coupling", "program": "dft", "known_error": "In our tests on 11 semiconductors with no atom heavier than tellurium, r²SCAN's split-off energies were typically 5% under the measured ones (in Carrier and Wei, arXiv:cond-mat/0403409), while its gaps are usually too narrow, and its spin splittings have had only one test against measurement (Sakano et al., arXiv:1205.3005)."}, "notes": ["The bands, and so the gap, were made self-consistent with spin–orbit coupling, with no atom moved.", "The crystal has an inversion, which with time reversal keeps every level twofold, so no band's spins are split.", "Coordinates of k are in the reciprocal axes of the conventional cell.", "The remaining notes are on the crystal's structure and ground state.", "In a crystal of molecules, the gap in r²SCAN+rVV10 was typically 35 to 45% narrower than by G₀W₀ in our tests."], "values": {"r²SCAN_gap_without_the_coupling_eV": 3.7, "r²SCAN_gap_with_the_coupling_eV": 3.7, "valence_top_at": "near k = (0.25, 0.29, −0.04)", "conduction_bottom_at": "near k = (−0.56, 0.12, 0.38)", "valence_spin_splitting_meV": 0, "valence_spin_splitting_coefficient_α_eV_Å": 0, "conduction_spin_splitting_meV": 0, "conduction_spin_splitting_coefficient_α_eV_Å": 0}, "structure": {"cell": {"a": 6.468, "b": 7.084, "c": 7.225, "alpha": 111.2, "beta": 105.17, "gamma": 100.83}, "sites": [["C", "2i", 0.2308, 0.2375, 0.2602], ["C", "2i", 0.2319, 0.4365, 0.3886], ["C", "2i", 0.2457, 0.2034, 0.0626], ["C", "2i", 0.248, 0.6039, 0.3283], ["C", "2i", 0.253, 0.807, 0.4664], ["C", "2i", 0.2584, 0.3631, 0.9933], ["C", "2i", 0.2601, 0.5605, 0.127], ["H", "2i", 0.219, 0.1142, 0.3154], ["H", "2i", 0.2467, 0.0489, 0.9587], ["H", "2i", 0.2667, 0.3335, 0.8383], ["N", "2i", 0.2587, 0.9734, 0.5809], ["F", "2i", 0.2206, 0.4769, 0.581], ["F", "2i", 0.2719, 0.7174, 0.0651]], "relaxed_in": "r²SCAN+rVV10", "starting_structure": "a measured one from the Crystallography Open Database"}, "ground_state": {"method": "r²SCAN+rVV10", "program": "dft", "energy_above_hull_meV_per_atom": 376, "magnetic_order": "none"}, "notes_on_the_results": {"notes": ["Without the coupling, neither edge is a threefold level that lies clear of the other bands, so no split-off energy is given.", "The remaining notes are on the crystal's structure and ground state.", "Its volume ends 8% smaller than in the measured structure from which it began. The calculation leaves out thermal and zero-point expansion."]}, "run_times": {"this_property": ["r²SCAN single point (26 atoms, 36 k-points): 11 s on 4 vCPUs (Intel Xeon).", "r²SCAN single point (26 atoms, 150 k-points): 7 s on 16 vCPUs (AMD EPYC).", "r²SCAN single point with band energies, 2 runs (26 atoms, 36 k-points): 7 s (bands at 156 k-points) and 7 s (bands at 60 k-points) on 16 vCPUs (AMD EPYC).", "r²SCAN+SOC single point with band energies (26 atoms, 36 k-points, with a search for the band edges over many further k-points): 18 s on 16 vCPUs (AMD EPYC).", "Together these used 11 vCPU-minutes."]}}